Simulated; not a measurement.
{"formula": "Sr2Al7Sn", "space_group": "P-4m2", "property": "Mössbauer parameters", "of": {"nucleus": "119Sn"}, "method": {"name": "r²SCAN", "program": "dft", "known_error": "In our tests its isomer shifts missed 27 measured ones by 0.12 mm/s on average, and its splittings were typically a quarter off, and too large for tin(II)."}, "notes": ["The parameters are for atoms at rest. Velocities are for the γ ray of 23.87 keV. The splitting has the sign of eQVzz, for the excited level's tabulated quadrupole moment Q of −132 mb (Stone, IAEA, INDC(NDS)-0833, 2021).", "The isomer shift is against CaSnO₃ or SnO₂, from the density at the nucleus by a straight line that is fitted to the measured shifts of 27 sites. How well it ranks similar crystals hasn't been tested.", "Spin–orbit coupling is left out, which can move the gradients at and beside Sn. In our tests it moved some heavy elements' by next to nothing, and Bi's in Bi₂Se₃ by over half."], "values": {"sites": {"Sn": {"isomer_shift_mm_per_s": 2.08, "quadrupole_splitting_mm_per_s": 0.99, "Vzz_1e21_V_per_m2": -12.0, "asymmetry": 0, "Vzz_axis": "along c"}}}, "structure": {"cell": {"a": 4.597, "c": 11.046}, "sites": [["Sr", "2g", 0, 0.5, 0.2439], ["Al", "1a", 0, 0, 0], ["Al", "1b", 0.5, 0.5, 0], ["Al", "1c", 0.5, 0.5, 0.5], ["Al", "2g", 0, 0.5, 0.6368], ["Al", "2g", 0, 0.5, 0.8719], ["Sn", "1d", 0, 0, 0.5]], "relaxed_in": "r²SCAN", "starting_structure": "a calculated one from the Alexandria database"}, "ground_state": {"method": "r²SCAN", "program": "dft", "energy_above_hull_meV_per_atom": 51, "magnetic_order": "none"}, "notes_on_the_results": {"notes": ["By Löwdin's projections, Sn's valence shell holds 1.28 s and 2.66 p electrons, of which the p orbital along the axis of Vzz holds 1.00 electrons, and the two across it 0.83 each on average. These counts move charge from anions to cations, so they compare only between sites with like neighbours, and to about 0.03 electron. In our tests an imbalance of under 0.2 electron followed the gradient poorly. In a few test crystals an s electron was worth about +3.6 mm/s of shift, and a p electron −0.4."]}, "run_times": {"this_property": ["r²SCAN single point with electric field gradients (10 atoms, 1,620 k-points): 12 s on 16 vCPUs (AMD EPYC).", "r²SCAN single point with electric field gradients (10 atoms, 784 k-points): 24 s on 4 vCPUs (AMD EPYC).", "r²SCAN single point (10 atoms, 384 k-points): 16 s on 4 vCPUs (AMD EPYC).", "Together these used 5.9 vCPU-minutes."]}}